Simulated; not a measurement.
{"formula": "ZrTiRh", "space_group": "Imma", "property": "plasma frequency and Fermi velocity", "method": {"name": "r²SCAN", "program": "The DFT code and BoltzTraP2 26.3.1", "known_error": "In our tests on 28 metals, its plasma frequencies missed the measured ones by 13% in the median and were mostly too high, most of all in the magnets Fe and FeSn, at 1.7 and 2.6 times the measured."}, "notes": ["BoltzTraP2 interpolated the bands from 308 irreducible k-points. The sums over the Fermi surface are at 300 K, without spin–orbit coupling. The plasma frequency is Drude's, unscreened. All electrons are taken to have one mean free path λ, which isn't calculated. Correlations that make electrons heavier are left out."], "structure": {"cell": {"a": 5.438, "b": 5.485, "c": 7.019}, "sites": [["Zr", "4e", 0, 0.25, 0.6328], ["Ti", "4c", 0.25, 0.25, 0.25], ["Rh", "4a", 0, 0, 0]], "relaxed_in": "r²SCAN", "starting_structure": "a calculated one from the Alexandria database"}, "values": {"plasma_frequency_eV": 3.32, "rms_fermi_velocity_1e5_m_per_s": 3.19, "resistivity_times_mean_free_path_1e-16_ohm_m2": 15.0, "lowest_plasma_frequency_eV": 3.23, "highest_plasma_frequency_eV": 3.47, "resistivity_times_mean_free_path_along_best_axis_1e-16_ohm_m2": 13.7, "resistivity_times_mean_free_path_along_worst_axis_1e-16_ohm_m2": 16.4}, "ground_state": {"method": "r²SCAN", "program": "dft", "energy_above_hull_meV_per_atom": 0, "magnetic_order": "none"}, "notes_on_the_results": {"notes": ["The plasma frequency is 3.47 eV along b, 3.27 along c and 3.23 along a, with a root mean square of 3.32. On their own k-mesh, these sums have 0.72 states per eV and atom at the Fermi level.", "The resistivity times λ is 13.7 × 10⁻¹⁶ Ω m² along b, 15.1 along a and 16.4 along c, with a harmonic mean of 15.0."]}, "run_times": {"this_property": ["r²SCAN single point with band energies (6 atoms, 432 k-points, bands at 125 k-points): 13 s on 4 vCPUs (AMD EPYC).", "r²SCAN single point with band energies, 2 runs (6 atoms, 432 k-points): 11 s (bands at 308 k-points) and 14 s (bands at 320 k-points) on 16 vCPUs (AMD EPYC).", "BoltzTraP2, band interpolation and Boltzmann transport, 2 runs (6 atoms, 6 bands): 6 s (125 irreducible k-points) and 6 s (308 irreducible k-points) on 4 vCPUs (AMD EPYC).", "Together these used 8.3 vCPU-minutes."]}}